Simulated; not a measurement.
{"formula": "Fe6Pd12N", "space_group": "R-3m", "property": "orbital make-up of the electronic states", "method": {"name": "r²SCAN, with Löwdin's projections of the states", "program": "our DFT code", "known_error": "In our tests on 61 crystals, our DFT code and VASP agreed within 0.05 eV on a centre and 1 point on a share nine times in ten, but another choice of orbitals often changes a share by 10 to 60% of itself, and typically moves a centre by 0.1 eV, or by 0.3 for an early metal's d and 0.7 for a metal's p."}, "notes": ["Our DFT code projects the states on free atoms' orbitals, made orthogonal by Löwdin's method, and our own script averages over energy, so counts and shares are approximate.", "A shell's centre is the mean energy of the middle 80% of its filled states, over all its element's atoms, and its marks are the means around their 10% and 90% points. Its count includes its share of the bonds, so a formally empty shell has one too.", "What a shell has below the lowest energy that is counted, as in the 2s bands of N, O and F, is left out, so its count can be short.", "Energies are from the Fermi level, and states are counted down to −12 eV. A shell may have gaps between its marks, so its centre is a mean and needn't be a level. Weight in a distant band can pull a mark far out, and the centre too.", "Densities of states are of both spins, and are converged to about 5%, except beside narrow peaks and in dips. Those at the Fermi level are averaged over about 0.1 eV, so beside a steep edge they take in its tail.", "The rest of the states lies in shells that aren't named, such as most elements' outer s, or in no orbital, as between the atoms. Most metals' empty p shells aren't projected on, so their neighbours' counts and shares take in part of that weight.", "The remaining notes are on the crystal's structure and ground state.", "r²SCAN can give a metal moments that are too large, or that the real one lacks, and can choose the wrong order."], "values": {"filled_shells": {"Fe 3d": {"electrons_per_atom": 6.4, "centre_eV": -3.8, "lower_mark_eV": -5.6, "upper_mark_eV": -1.0}, "Pd 4d": {"electrons_per_atom": 9.3, "centre_eV": -3.03, "lower_mark_eV": -5.1, "upper_mark_eV": -1.0}, "N 2p": {"electrons_per_atom": 4.5, "centre_eV": -5.35, "lower_mark_eV": -7.4, "upper_mark_eV": -1.2}}, "states_at_the_fermi_level_per_eV_per_atom": 0.55, "mean_states_per_eV_per_atom_in_ranges_from_the_fermi_level": {"−1.5 to 0 eV": 1.0, "−0.3 to 0 eV": 0.6, "0 to 0.3 eV": 0.67, "0 to 1.5 eV": 0.88}, "shares_at_the_fermi_level_percent": {"Fe 3d": 40, "Pd 4d": 39, "N 2p": 2, "the rest": 18}, "states_at_the_fermi_level_per_eV_per_atom_of_its_element": {"Fe 3d": 0.7, "Pd 4d": 0.34, "N 2p": 0.24}}, "structure": {"cell": {"a": 8.175, "c": 13.553}, "sites": [["Fe", "18h", 0.1141, 0.8859, 0.0914], ["Pd", "18h", 0.1119, 0.8881, 0.4178], ["Pd", "18h", 0.1148, 0.8852, 0.7492], ["N", "3a", 0, 0, 0]], "relaxed_in": "r²SCAN", "starting_structure": "a calculated one from the Alexandria database"}, "ground_state": {"method": "r²SCAN", "program": "our DFT code", "energy_above_hull_meV_per_atom": 47, "magnetic_order": "ferromagnetic"}, "notes_on_the_results": {"notes": ["Within 1.5 eV of the Fermi level the density of states, per eV and atom and averaged over about 0.1 eV, is highest (1.44) at −1.40 eV. Within 1.5 eV of the Fermi level it is lowest (0.53) at −0.05 eV."]}, "run_times": {"this_property": ["Our DFT code, r²SCAN single point with density of states (19 atoms, 6×6×6 k-mesh, 11×11×11 k-mesh for the density of states, spin-polarised): 2.8 min on 16 vCPUs (Intel Xeon)."]}}